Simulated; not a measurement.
{"formula": "KY2AgS4", "space_group": "Cmcm", "property": "electric field gradients and quadrupole couplings", "method": {"name": "r²SCAN", "program": "dft", "known_error": "In our tests on 74 crystals, 83 quadrupole couplings of various elements lay typically 10% from the measured ones, and within 25% four times in five, though small ones can be far off."}, "notes": ["The gradients are for atoms at rest. Vzz is the tensor's principal value of largest size. A coupling is the size of eQVzz/h, for the isotope's tabulated quadrupole moment Q (Stone, IAEA, INDC(NDS)-0833, 2021). A site's number counts its element's sites in the structure's order.", "The remaining notes are on the crystal's structure and ground state.", "r²SCAN puts Cu's and Ag's filled d levels too high, so such a compound's gap is typically 0.6 to 1.1 eV too narrow, and can close."], "caution": "Some of these results are doubtful; see the notes after them.", "values": {"sites": {"K": {"Vzz_1e21_V_per_m2": 0.75, "asymmetry": 0.18, "Vzz_axis": "along c", "isotope": "39K", "quadrupole_coupling_size_MHz": 1.09, "highest_NQR_line_MHz": 0.548}, "Ag": {"Vzz_1e21_V_per_m2": -3.58, "asymmetry": 0.92}, "Y": {"Vzz_1e21_V_per_m2": 1.77, "asymmetry": 0.33}, "S1": {"Vzz_1e21_V_per_m2": -3.29, "asymmetry": 0.7, "isotope": "33S", "quadrupole_coupling_size_MHz": 5.53, "highest_NQR_line_MHz": 2.98}, "S2": {"Vzz_1e21_V_per_m2": 2.94, "asymmetry": 0.82, "isotope": "33S", "quadrupole_coupling_size_MHz": 4.93, "highest_NQR_line_MHz": 2.73}, "S3": {"Vzz_1e21_V_per_m2": 4.25, "asymmetry": 0.0, "isotope": "33S", "quadrupole_coupling_size_MHz": 7.13, "highest_NQR_line_MHz": 3.57}}}, "structure": {"cell": {"a": 4.038, "b": 13.43, "c": 14.152}, "sites": [["K", "4c", 0, 0.1165, 0.25], ["Ag", "4c", 0, 0.8365, 0.25], ["Y", "8f", 0, 0.3678, 0.0651], ["S", "4a", 0, 0, 0], ["S", "4c", 0, 0.4443, 0.25], ["S", "8f", 0, 0.2648, 0.6024]], "relaxed_in": "r²SCAN", "starting_structure": "a calculated one, made by putting other elements into a structure from the Materials Project or the Crystallography Open Database and relaxing it with the learned potential PET-OMat"}, "ground_state": {"method": "r²SCAN", "program": "dft", "energy_above_hull_meV_per_atom": 26, "magnetic_order": "none"}, "notes_on_the_results": {"notes": ["Where the asymmetry is near 1, Vzz's sign and axis say little."]}, "run_times": {"this_property": ["r²SCAN single point with electric field gradients (16 atoms, 96 k-points): 30 s on 4 vCPUs (Intel Xeon)."]}}